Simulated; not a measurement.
{"formula": "Si", "space_group": "Fd-3m", "property": "the electronic and static permittivities, Born charges and optical vibrations at Γ", "method": {"name": "a repeat of the dielectric response, starting from the crystal as relaxed in r²SCAN", "program": "VASP 6.6.1", "run_in": "r²SCAN", "the_first_calculation_was_run_in": "r²SCAN", "as_run": ["VASP calculated the response to a field from finite fields, and the vibrations at Γ from displacements in r²SCAN, for the crystal as our DFT code relaxed it."], "by_quantity": ["birefringence: r²SCAN, of the electrons alone, at long wavelengths; in size", "refractive index: r²SCAN, of the electrons alone, at long wavelengths"], "the_first_calculation_in_general": "Perturbation theory gives the electronic permittivity and, except in most magnets, the Born charges. Where it can't take the ground state's functional, another stands in. Harmonic vibrations give the ions' part. Against measurements, r²SCAN's electronic permittivity was typically 5% off (HSE06's 2%), at worst 31% high or 66% low, and the top frequency 3%. Across 120 crystals, r²SCAN's static permittivity was typically 4% off below 20, and 21% above. Our DFT code gives the electrons' response and force constants. A repeat uses VASP. Our own scripts take slopes where runs give only forces or Berry phases, impose symmetry and sum rules, find the modes, and apply Gonze and Lee's formulas.", "caveats": ["VASP's response to a field is on a fixed k-mesh, and unlike our DFT code's has no test of its own error."]}, "notes": ["VASP calculated the response to a field from finite fields, and the vibrations at Γ from displacements in r²SCAN, for the crystal as our DFT code relaxed it.", "The Born charges are zero by symmetry.", "VASP's response to a field is on a fixed k-mesh, and unlike our DFT code's has no test of its own error. We set its finite fields up to 2.5 times as strong as those from which VASP warns of tunnelling."], "values": {"electronic_permittivity": 11.48, "static_permittivity": 11.5, "refractive_index": 3.388, "birefringence": 0, "lowest_optical_vibration_at_Γ_in_cm⁻¹": 518, "highest_vibration_at_Γ_without_the_longitudinal_shift_in_cm⁻¹": 518, "highest_vibration_at_Γ_with_the_longitudinal_shift_in_cm⁻¹": 518}, "structure": {"origin_choice": 2, "cell": {"a": 5.444}, "sites": [["Si", "8a", 0.125, 0.125, 0.125]], "relaxed_in": "r²SCAN", "starting_structure": "a measured one from the Crystallography Open Database"}, "notes_on_the_results": {"notes": ["Electronic permittivity ε∞, with the ions held: 11.48. Well below the gap and above the vibrations, the mean gives a refractive index of 3.388.", "No vibration is polar, so the static permittivity is the same.", "Optical vibrations at Γ in cm⁻¹: 518 (×3)."]}, "run_times": {"this_calculation": ["VASP, r²SCAN finite-field permittivity and Born charges with their ground state (2 atoms, 8×8×8 k-mesh): 11 min on 16 vCPUs (AMD EPYC).", "VASP, r²SCAN forces in one displaced cell for Γ phonons (2 atoms, 7×7×7 k-mesh): 15 s on 16 vCPUs (AMD EPYC).", "Together these used 3.1 vCPU-hours."]}}